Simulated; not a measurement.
{"subject": "Diffusion of one Hf adatom at an A step (with a square microfacet) of Au(111)", "series": ["Adatoms at an A step (with a square microfacet) of Au(111), in which the adatom changes", "Hf adatoms at an A step (with a square microfacet) of metals' close-packed faces, in which the substrate's metal changes"], "substrate": "The cell has Au₈₀ and one adatom, in 11.60 × 11.96 Å at 90°, and is 24.9 Å high. It was cut from the fcc crystal (a = 4.101 Å in r²SCAN+rVV10), with close-packed rows along x, and its lowest 40 atoms are held. The slab is the vicinal (3 2 2) face, whose straight steps have no kinks and lie only four or five rows apart. The clean slab was relaxed in each semilocal method, also from one random shake, which found nothing lower by over 0.02 eV. No other reconstruction was tried, whatever the real face does.", "method": {"r²SCAN+rVV10": "Plane-wave PAW in the DFT code, with a cutoff of 450 eV (the middle of a smooth one), 3 × 3 k-points centred on Γ, Gaussian smearing of 0.15 eV extrapolated to zero, and a dipole correction. Spin is collinear, with a free moment. Each site and saddle is converged to 0.03 eV/Å on DFT's own forces, and each saddle's DFT curvature along its path is negative or nearly zero, unless a doubt says otherwise. Forces had an SCF tolerance of 1e-6 eV an atom, which is looser than the default. Each energy had the default, and the program's search for lower electronic states.", "PBEsol": "Converged in the same way at its own lattice constant (-0.4%), with a cutoff of 420 eV. Its points began at r²SCAN+rVV10's, and it had no search of its own for other sites or paths.", "RPBE": "Converged in the same way at its own lattice constant (+2.4%), with a cutoff of 420 eV. r²SCAN+rVV10's points didn't give its barriers, so it had a search of its own, from those paths.", "search": "The learned potential PET-MAD-S v1.6.0, corrected to this case's 47 r²SCAN+rVV10 points, proposed the structures. From 18 unlike places it found 3 sites and traced 2 paths between sites, and 2 exchanges with one surface atom, of which DFT followed the lowest if it came within about 0.6 eV of the hops. Every energy here is DFT's, but which sites a saddle joins, and the stability of each point in other directions, rest on that corrected potential.", "left_out": "The energies have no zero-point or thermal part, and no spin–orbit coupling. The cell is neutral, and the surface has no defects but those named."}, "known_errors": ["Against 5 measured barriers along steps, r²SCAN+rVV10's median error is 35% (0.27 eV), and against 10 measured Ehrlich–Schwoebel barriers it is 0.15 eV (120% of their mean size), with 0.68 eV the worst. PBEsol's are 39% and 136%, and RPBE's 30% and 98%. Always guessing the median measured value would err by 18% and 0.05 eV (44%), so both miss our marks. It was noticed afterwards that one measured descent probably counts from a trap at the step's brink. Counted so, r²SCAN+rVV10's median error falls to 0.10 eV (85%), which still misses. Real steps have kinks, at which descent can be easier. On flat faces, mostly of metals, r²SCAN+rVV10's barriers have a median error of 26% against 87 measurements, which misses our mark of 20%.", "Against 26 measured adsorption energies of metal atoms, nearly all on metals, r²SCAN+rVV10's median error is 26% (0.53 eV; always guessing the measured median gives 15%), and it binds too strongly in 21. That misses our mark of 10%.", "A harder search from other starts, begun on another potential, was made for 7 random cases of this sort (1 slower one had not ended, and may do worse). It changed none of 27 barriers by over 0.03 eV, and 1 more had a value in only one of the searches. Rearranged structures are only met by chance, and it met one over 0.1 eV below the usual search's lowest in none of those cases.", "In 4 random cases at steps, one more layer with a finer k-mesh and more vacuum changed barriers by a mean of 0.02 eV (4% of their mean size) and at most 0.05 eV, and adsorption energies by a mean of 0.01 eV (1% or less of their mean size) and at most 0.01 eV. It changed one case's Ehrlich–Schwoebel barriers by more, from +0.09 to -0.06 eV by a hop, and from -0.07 to -0.16 by exchange. Wider terraces weren't tried. "], "meanings": "An adsorption energy is from the clean slab and the free atom, and is negative where the atom binds. The terrace's hop runs along the step, between the first and second rows behind the edge's own. A barrier for descending counts from the lowest site at the brink, or from the terrace's if the brink has none. An Ehrlich–Schwoebel barrier is the descent's saddle less that of the terrace's hop. In an exchange the adatom takes the place of an atom of the edge, and pushes it out to the step's foot. Exchange on the terrace and along the foot isn't covered, though on some (100) faces it is the terrace's easier move.", "doubts": ["Some of these results are doubtful; see the notes after them."], "energies_eV": {"barrier for hopping along the step's foot": {"r²SCAN+rVV10": 0.527, "PBEsol": 0.632}, "barrier for descending by a hop": {"r²SCAN+rVV10": 0.899, "PBEsol": 0.963}, "barrier for descending by exchange": {"r²SCAN+rVV10": 0.182, "PBEsol": 0.163}, "adsorption energy at the step's foot": {"r²SCAN+rVV10": -6.534, "PBEsol": -6.93}, "adsorption energy in the rearranged structure": {"r²SCAN+rVV10": -8.436}}, "not_found": ["r²SCAN+rVV10 has no barrier for hopping on the terrace, as its search found no stable site or no path for that.", "The barrier for hopping on the terrace isn't given in RPBE, as RPBE's lowest route runs below the site from which it starts, by 0.60 eV on the corrected potential, so the atom may be trapped on the way. That route's top lies 0.00 eV above the site.", "RPBE has no barrier for hopping along the step's foot, as the paths that were tried lead down into a rearranged structure.", "Nor is any Ehrlich–Schwoebel barrier given in RPBE, as those count from the terrace's saddle.", "RPBE has no barrier for descending by a hop, as the paths that were tried lead down into a rearranged structure."], "agreement_between_methods": ["The barrier for hopping along the step's foot spans 0.105 eV among these 2 methods, or 18% of their mean size.", "The adsorption energy at the step's foot spans 0.396 eV among these 2 methods, or 6% of their mean size.", "Of descent by a hop and descent by exchange, descent by exchange is lower in r²SCAN+rVV10 and PBEsol.", "They agree on the sign of each energy that more than one of them gives."], "sites_and_saddles_in_r²SCAN+rVV10": {"site at the brink": {"nearest_neighbours_A": "2 Au at 2.52, 1 Au at 2.67, 1 Au at 2.78", "distance_beyond_the_edge's_row_A": -4.92, "height_over_the_edge's_row_A": 1.87, "most_displaced_atom_of_the_slab": "Au, by 0.33 Å", "adatom's_Bader_charge_e": 1.63, "adatom's_Hirshfeld_moment_muB": 0.0, "change_in_the_work_function_eV": -0.83, "atoms_around_the_adatom_A": "Hf 0.00 0.00 0.00; Au -1.73 -0.54 -1.75; Au 1.73 -0.54 -1.75; Au 0.00 1.93 -1.85; Au 0.00 -2.65 -0.86; Au -2.93 1.94 -2.07; Au 2.93 1.94 -2.07; Au 0.00 -0.26 -4.13"}, "saddle of the descent by a hop": {"nearest_neighbours_A": "2 Au at 2.50", "distance_beyond_the_edge's_row_A": 0.99, "height_over_the_edge's_row_A": 1.65, "most_displaced_atom_of_the_slab": "Au, by 0.33 Å", "adatom's_Bader_charge_e": 1.27, "adatom's_Hirshfeld_moment_muB": 0.67, "cell's_moment_muB": 0.71, "change_in_the_work_function_eV": -0.93, "adatom's_rough_share_of_the_motion_along_the_path": 0.83, "atoms_around_the_adatom_A": "Hf 0.00 0.00 0.00; Au -1.74 0.51 -1.72; Au 1.74 0.51 -1.72; Au 0.00 2.88 -2.08; Au 0.00 0.59 -4.08; Au 1.45 -1.83 -3.42; Au -1.45 -1.83 -3.42"}, "saddle of the descent by exchange": {"nearest_neighbours_A": "2 Au at 2.51, 1 Au at 2.66, 1 Au at 2.91", "distance_beyond_the_edge's_row_A": -2.12, "height_over_the_edge's_row_A": 1.85, "most_displaced_atom_of_the_slab": "Au, by 0.33 Å", "adatom's_Bader_charge_e": 1.61, "adatom's_Hirshfeld_moment_muB": 0.0, "change_in_the_work_function_eV": -0.94, "adatom's_rough_share_of_the_motion_along_the_path": 0.61, "atoms_around_the_adatom_A": "Hf 0.00 0.00 0.00; Au 1.77 -0.05 -1.78; Au -1.77 -0.05 -1.78; Au 0.00 -2.39 -1.16; Au 0.00 2.21 -1.90; Au 2.94 -2.54 -1.36; Au -2.94 -2.54 -1.36; Au 0.00 0.02 -4.16"}, "site at the step's foot": {"nearest_neighbours_A": "2 Au at 2.61, 2 Au at 2.67, 1 Au at 2.82", "distance_beyond_the_edge's_row_A": 2.21, "height_over_the_edge's_row_A": -0.24, "most_displaced_atom_of_the_slab": "Au, by 0.29 Å", "adatom's_Bader_charge_e": 1.82, "adatom's_Hirshfeld_moment_muB": 0.0, "change_in_the_work_function_eV": -0.39, "atoms_around_the_adatom_A": "Hf 0.00 0.00 0.00; Au -1.64 -0.32 -2.00; Au 1.64 -0.32 -2.00; Au -1.52 2.20 0.02; Au 1.52 2.20 0.02; Au 0.00 -2.55 -1.19; Au 0.00 2.05 -2.48"}, "saddle along the step's foot": {"nearest_neighbours_A": "1 Au at 2.49, 1 Au at 2.68, 2 Au at 2.77", "distance_beyond_the_edge's_row_A": 2.8, "height_over_the_edge's_row_A": -0.39, "most_displaced_atom_of_the_slab": "Au, by 0.67 Å", "adatom's_Bader_charge_e": 1.86, "adatom's_Hirshfeld_moment_muB": 0.0, "change_in_the_work_function_eV": -0.37, "adatom's_rough_share_of_the_motion_along_the_path": 0.42, "atoms_around_the_adatom_A": "Hf 0.00 0.00 0.00; Au 0.02 0.48 -2.44; Au 0.01 2.67 0.20; Au -1.41 -2.15 -1.03; Au 1.42 -2.15 -1.02; Au -2.68 0.23 -1.32; Au 2.69 0.24 -1.32; Au -2.82 2.70 -0.05; Au 2.84 2.70 -0.05; Au -1.44 2.86 -2.51; Au 1.46 2.87 -2.50"}, "rearranged structure": {"nearest_neighbours_A": "1 Au at 2.67, 1 Au at 2.81, 1 Au at 2.83, 1 Au at 2.86, 1 Au at 2.89, 2 Au at 2.90, 1 Au at 2.91, 1 Au at 2.92, 1 Au at 2.95, 1 Au at 3.04", "distance_beyond_the_edge's_row_A": 2.08, "height_over_the_edge's_row_A": -2.19, "most_displaced_atom_of_the_slab": "Au, by 2.54 Å, with its neighbours 1 Hf at 2.67, 1 Au at 2.75, 1 Au at 2.77 Å", "adatom's_Bader_charge_e": 2.01, "adatom's_Hirshfeld_moment_muB": 0.0, "change_in_the_work_function_eV": -0.08, "atoms_around_the_adatom_A": "Hf 0.00 0.00 0.00; Au -1.48 -0.01 2.22; Au 2.80 -0.04 0.21; Au 1.38 -2.41 0.55; Au 1.40 2.42 -0.61; Au -0.06 -2.09 -2.00; Au -1.48 -2.40 0.67; Au 1.41 0.32 -2.52; Au -1.47 0.32 -2.49; Au -1.48 2.44 -0.61; Au 0.01 2.27 1.87; Au -3.04 -0.09 -0.07; Au 2.85 -2.09 -2.03; Au 2.88 2.35 1.76; Au -0.04 2.83 -3.04; Au -2.96 -2.13 -2.05; Au -2.94 2.37 1.83"}}, "clean_surface": {"work_function_eV": {"r²SCAN+rVV10": 5.18, "PBEsol": 5.22, "RPBE": 4.96}}, "free_atom": {"moment_muB": {"r²SCAN+rVV10": 2.0, "PBEsol": 2.0, "RPBE": 2.0}}, "notes_on_the_results": {"doubts": ["The search met a structure in which the atom has gone beneath the surface, or displaced or reacted with its atoms, and which is 1.90 eV lower in r²SCAN+rVV10. So any barriers are those of a metastable adatom, and the barrier to that structure, which wasn't calculated, may be lower.", "In r²SCAN+rVV10 and RPBE a path between sites leads down into a rearranged structure, on the corrected potential. It wasn't counted as a hop, so the atom may well sink or react before it hops, and no rates are given."]}, "run_times": ["r²SCAN+rVV10 relaxation of a bulk metal in the DFT code (1 atoms): 8 s on 8 vCPUs (AMD EPYC).", "r²SCAN+rVV10 relaxation of a clean slab (80 atoms): 955 s on 16 vCPUs (Intel Xeon).", "search for sites and paths on the learned potential PET-MAD-S v1.6.0 (81 atoms): 436 s on 8 vCPUs (Intel Xeon).", "r²SCAN+rVV10 single points that steer the search in the DFT code, 6 runs (81 atoms): 10 to 27 s each on one H100.", "search for sites and paths on the learned potential PET-MAD-S v1.6.0, corrected to the DFT points so far, 9 runs (81 atoms): 250 to 2,274 s each on 8 vCPUs (AMD EPYC, Intel Xeon).", "r²SCAN+rVV10 points that settle a minimum, and its search for lower states, in the DFT code, 3 runs (81 atoms): 48 to 57 s each on one H100.", "r²SCAN+rVV10 points that settle a saddle, and its search for lower states, in the DFT code, 6 runs (81 atoms): 61 to 112 s each on one H100.", "r²SCAN+rVV10 single point of a clean slab, with the search for lower states, in the DFT code (80 atoms): 1,278 s on 16 vCPUs (Intel Xeon).", "r²SCAN+rVV10 states of a free atom in the DFT code (1 atoms): 61 s on 8 vCPUs (AMD EPYC).", "r²SCAN+rVV10 single points for the adatom's vibrations in the DFT code, 2 runs (81 atoms): 25 to 49 s each on one H100.", "PBEsol relaxation of a bulk metal in the DFT code (1 atoms): 7 s on 8 vCPUs (AMD EPYC).", "PBEsol relaxation of a clean slab, 2 runs (80 atoms): 139 to 552 s each on 16 vCPUs (Intel Xeon).", "PBEsol single point of a clean slab, with the search for lower states, in the DFT code (80 atoms): 407 s on 16 vCPUs (AMD EPYC).", "PBEsol states of a free atom in the DFT code (1 atoms): 22 s on 8 vCPUs (AMD EPYC).", "PBEsol points that settle a minimum, and its search for lower states, in the DFT code, 2 runs (81 atoms): 43 to 47 s each on one H100.", "PBEsol points that settle a saddle, and its search for lower states, in the DFT code, 4 runs (81 atoms): 49 to 62 s each on one H100.", "RPBE relaxation of a bulk metal in the DFT code (1 atoms): 7 s on 8 vCPUs (AMD EPYC).", "RPBE relaxation of a clean slab, 2 runs (80 atoms): 68 to 495 s each on 16 vCPUs (AMD EPYC, Intel Xeon).", "RPBE single point of a clean slab, with the search for lower states, in the DFT code (80 atoms): 672 s on 16 vCPUs (Intel Xeon).", "RPBE states of a free atom in the DFT code (1 atoms): 27 s on 8 vCPUs (AMD EPYC).", "RPBE points that settle a minimum, and its search for lower states, in the DFT code, 5 runs (81 atoms): 40 to 73 s each on one H100.", "RPBE points that settle a saddle, and its search for lower states, in the DFT code, 7 runs (81 atoms): 37 to 107 s each on one H100.", "RPBE single points that steer the search in the DFT code, 4 runs (81 atoms): 16 to 22 s each on one H100."]}